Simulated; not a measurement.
{"formula": "Cu6Sn5", "space_group": "C2/c", "property": "the elastic constants, and the bulk, shear and Young's moduli", "method": {"name": "small strains, starting from the crystal as relaxed in r²SCAN+D3", "program": "our DFT code", "run_in": "r²SCAN+D3", "as_run": ["Our DFT code strained the relaxed crystal, in r²SCAN+D3."], "in_general": "The cell is strained slightly along each independent direction, its atoms are relaxed, and the elastic constants are read from the stresses, in the ground state's own method and magnetic order. The moduli are Hill's means for a dense polycrystal at 0 K. They say how a perfect crystal gives at first, and nothing of when it yields or breaks. Our DFT code, VASP or ABINIT gives the forces and stresses, and our own scripts fit the constants to them. Outside our DFT code they also relax the atoms, and they correct VASP's stress for its cutoff."}, "notes": ["Our DFT code strained the relaxed crystal, in r²SCAN+D3."], "values": {"bulk_modulus_in_GPa": 100, "shear_modulus_in_GPa": 46, "Young's_modulus_in_GPa": 120}, "structure": {"cell": {"a": 10.907, "b": 7.223, "c": 9.759, "beta": 98.59}, "sites": [["Cu", "4a", 0, 0, 0], ["Cu", "4e", 0, 0.161, 0.25], ["Cu", "8f", 0.1014, 0.4744, 0.2033], ["Cu", "8f", 0.1938, 0.0045, 0.8911], ["Sn", "4e", 0, 0.8004, 0.25], ["Sn", "8f", 0.1081, 0.3374, 0.4709], ["Sn", "8f", 0.214, 0.1554, 0.1427]], "relaxed_in": "r²SCAN+D3", "starting_structure": "a measured one from the Crystallography Open Database"}, "notes_on_the_results": {"notes": ["Elastic constants in GPa (atoms relaxed under strains of about 2%, x along a and y in the plane of a and b): C₁₁ = 172, C₁₂ = 67.8, C₁₃ = 63.9, C₂₂ = 167, C₂₃ = 71.6, C₃₃ = 158, C₄₄ = 40.3, C₅₅ = 48.6, C₆₆ = 45.2, C₁₅ = −8.7, C₂₅ = 6.7, C₃₅ = 2.0, C₄₆ = −0.9.", "A polycrystal, by Hill's mean: bulk modulus 100 GPa, shear modulus 46.0 GPa, Young's modulus 120 GPa, Poisson's ratio 0.30."]}, "run_times": {"this_calculation": ["Our DFT code, r²SCAN+D3 relaxation in a fixed cell for the elastic constants, 8 runs (22 atoms, 384 k-points): from 3.0 min (4 steps) to 17 min (5 steps) on 16 vCPUs, summing to 66 min."]}}